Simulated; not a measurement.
{"step": "IrF6* → IrF5* + F*", "covered_by": "Al*, 4 in the cell, or 3.7 a nm²", "face": "Ir(211)", "about": "Part of a network of reactions for the thermal atomic layer deposition of Ir on itself. The slab was cut from the crystal at rev-vdW-DF2's lattice (a = 3.859 Å), and is 8.5 Å thick, with its lowest 50% of atoms held. It has (111) terraces three atoms wide, between (100) steps. In rev-vdW-DF2's tests of this slab with Cl, CO and an adatom, a finer k-mesh than the energies' moved an energy of adsorption by up to 0.008 eV (0.4%), a wider cell (where the site was the same) by 0.009 eV (0.5%), and more held layers by 0.02 eV (1.2%), where the percentages are of those energies' mean size.", "method": "Plane-wave PAW DFT in our DFT code. rev-vdW-DF2 made the structures and vibrations, from starts that learned potentials proposed, and r²SCAN+rVV10, optB88-vdW and RPBE are single points on those structures. optB88-vdW is close kin to rev-vdW-DF2, so their agreement shows little. RPBE has no dispersion, so it binds large fragments too weakly, to the slab and to each other. A star marks what is adsorbed. Energies are electronic, with no zero-point energy unless they say so. PET-MAD ran with D3 dispersion. The slab is Ir72, with its lowest 36 atoms held, in a cell of 1.09 nm² by 25 Å, with a dipole correction. Its k-mesh is 2×2 shifted for structures and 3×3 shifted for energies, which are extrapolated from a Gaussian smearing of 0.2 eV. Each energy had a search for lower electronic states. rev-vdW-DF2's also tested for a magnet, and the other methods have spin only where it found one. In a bond or a structure the slab's atoms are marked (s) and the layer's (l), and z is from the slab's highest atom under the layer alone. Atoms count as bonded within 1.22 times the sum of their covalent radii plus 0.1 Å, and hollows of different stacking aren't told apart. Wavenumbers are with the slab held still, so by the reduced mass the stretch of a bond to one of its atoms is too low, by up to about half where that atom is much the lighter. The layer is held still too, so the stretch of a heavy atom's bond to one of its light atoms can be several times too low. The layer serves as the surface. Its atoms stay near their places in the lowest arrangement found in which all touch the slab, and none of the slab's moves by over about 1.8 Å. Each energy is taken against that layer alone. Whatever the equation names is added to the whole layer. Whether such a layer would form, or last at a process's temperature, isn't tested here. Each reactant and product is at its lowest found, in a cell of its own with the whole layer.", "the_layer_alone_in_rev-vdW-DF2": {"copies_by_their_bonds": {"Al to 5 Ir": 4}, "contacts_of_bonding_length_between_copies": {"Al–Al": 2}}, "search": "The learned potential PET-MAD began 18 scans and 40 guesses with the bonds half made, and refined the lowest. DFT tried 1 of its lowest paths, and a lower one may exist. Moves between sites are taken to be faster than the step.", "known_errors": ["Against 15 barriers of small molecules on Ru, Rh, Ir and NiAl, derived from measurements (three are those of functionals that match molecular beams, one of them RPBE), the mean absolute error was 0.41 eV (46% of the mean size) in rev-vdW-DF2, 0.50 (55%) in r²SCAN+rVV10, 0.35 (39%) in optB88-vdW and 0.16 (18%) in RPBE. On average rev-vdW-DF2 put the 7 from the gas 0.56 eV (77%) too low, the 5 splittings on the surface 0.29 eV (31%) too low and the 3 recombinations 0.28 eV (22%) too high. In rev-vdW-DF2, 29 differences between them of over 0.2 eV (0.87 on average) were 58% off, and 86% had the right sign. So rev-vdW-DF2 missed our pass mark (0.2 eV and 25%, with differences under 50% off and 85% right in sign). RPBE met it. Trends between faces are barely tested. No measured case had a halogen, a precursor or a large ligand, or was on Mo or a silicide.", "In all 26 whole reactions that were checked against tabulated enthalpies (of metal halides, carbonyls and RuO₄), all four methods put the way from the gaseous precursor to the film too far uphill, by a mean 1.6 to 1.9 eV a molecule (47% to 57% of the mean size). Their spread doesn't show this error, and how it's shared among the steps is unknown.", "That check is of clean faces. Among spectators only two values were checked, water's binding among O on Ru and CO's barrier to burning among O on Rh (with 0.44 of a layer, against the measured 0.5), and the mean absolute error was 0.18 eV (20% of the mean size) in rev-vdW-DF2, 0.33 (37%) in r²SCAN+rVV10, 0.18 (21%) in optB88-vdW and 0.27 (30%) in RPBE. These are too few for a pass.", "A lower arrangement may exist. A fragment that is no step's reactant has seldom had such a start.", "Of 161 random states and tops on covered faces, a search twice as long from another seed found one lower by over 0.1 eV for 29 (18%), by 1.12 eV at most, and only a higher one for 25. It found one for 1 of the 2 that had none.", "In 14 random cases with no spin in the narrower cells, VASP's r²SCAN+rVV10 gave the saddles' heights over their two ends within 0.008 eV of this program's on average (1.0% of their mean size), and 0.04 eV at worst."], "outcome": "The top is a saddle that was converged on DFT's forces, with a negative curvature along its mode. DFT relaxations from its two sides gave the structures before and after it. Those could stop at 0.05 eV/Å, so either may be a shelf and no true minimum.", "top_above_the_reactants_eV": {"covered": {"rev-vdW-DF2": 0.02, "r²SCAN+rVV10": 0.05, "optB88-vdW": 0.0, "RPBE": -0.01, "range": "0.06 eV, of values near zero (0.05 eV without RPBE)"}}, "top_above_the_free_molecule_eV": {"covered": {"rev-vdW-DF2": -5.49, "r²SCAN+rVV10": -6.18, "optB88-vdW": -5.89, "RPBE": -4.2, "range": "1.98 eV, 36% of their mean size (0.69 eV without RPBE)", "signs": "agree"}, "clean": {"rev-vdW-DF2": -2.92, "r²SCAN+rVV10": -3.5, "optB88-vdW": -3.08, "RPBE": -1.72}}, "rise_of_the_top_from_the_clean_face_eV": {"rev-vdW-DF2": -2.57, "r²SCAN+rVV10": -2.68, "optB88-vdW": -2.81, "RPBE": -2.47, "range": "0.34 eV, 13% of their mean size (0.24 eV without RPBE)", "signs": "agree"}, "rates": {"about": "By transition-state theory, at kT/h over the highest in free energy of the top and the two sides, with no tunnelling, diffusion or count of equivalent paths. Where two fragments meet, a constant is per site, and is to be multiplied by both coverages. The adsorbate's atoms vibrate harmonically on a rigid slab, with imaginary modes and those under 50 cm⁻¹ raised to that, which understates the entropy of what is loosely bound. They leave out the layer's own vibrations and the entropy of its arrangements. The products apart have no energy here, so no rise to them is counted.", "°C": [200, 300, 400], "forward": {"rev-vdW-DF2_zero_point_change_to_the_top_eV": -0.01, "rev-vdW-DF2_prefactor_over_the_top_at_300_°C_per_s": "2.6e+12", "log10_rate_constant_per_s": {"rev-vdW-DF2": [12.3, 12.3, 12.3], "r²SCAN+rVV10": [12.0, 12.1, 12.1], "optB88-vdW": [12.4, 12.4, 12.5], "RPBE": [12.6, 12.6, 12.6], "range": [0.6, 0.5, 0.5], "range_without_RPBE": [0.4, 0.3, 0.4]}}, "from_the_gas": {"about": "Of an ideal gas that is trapped at every collision, and then either leaves or takes this step, on 15 sites a nm².", "collisions_per_site_and_s_at_10_Pa": [4600.0, 4200.0, 3900.0], "log10_chance_per_collision": {"rev-vdW-DF2": [0.0, 0.0, 0.0], "r²SCAN+rVV10": [0.0, 0.0, 0.0], "optB88-vdW": [0.0, 0.0, 0.0], "RPBE": [0.0, 0.0, 0.0], "range": [0.0, 0.0, 0.0], "range_without_RPBE": [0.0, 0.0, 0.0]}}}, "in_rev-vdW-DF2": {"apart": {"IrF6*": "Ir to 1 Al; F to 1 Al (×3); F to 1 Ir"}, "along_the_path": {"before": {"eV_against_the_top_on_the_structures_mesh": -0.03, "parting_Ir1–F2_Å": 2.14, "bonded": "Ir to 1 Al; F to 1 Al (×3); F to 1 Ir"}, "top": {"eV_against_the_top_on_the_structures_mesh": 0.0, "parting_Ir1–F2_Å": 2.21, "bonded": "Ir to 1 Al; F to 1 Al (×3); F to 1 Ir"}, "after": {"eV_against_the_top_on_the_structures_mesh": -2.31, "parting_Ir1–F2_Å": 3.84, "bonded": "Ir to 3 Ir; F to 2 Al; F to 1 Ir; F to 1 Al (×2)"}}, "at_the_top": {"bonds_to_the_slab_Å": {"Ir1–Al(l)": [2.93], "F2–Al(l)": [1.79], "F3–Ir(s)": [2.21], "F4–Al(l)": [1.79], "F5–Al(l)": [1.72]}, "own_bonds_Å": {"Ir1–F2": 2.21, "Ir1–F3": 2.02, "Ir1–F4": 2.16, "Ir1–F5": 2.19, "Ir1–F6": 1.9, "Ir1–F7": 1.9}, "bader_charge_e": -2.49, "bader_charges_e": {"Ir1": 1.59, "F2": -0.86, "F3": -0.58, "F4": -0.77, "F5": -0.82, "F6": -0.54, "F7": -0.51}, "work_function_eV": {"the_layer_alone": 4.9, "with_it": 6.34}, "wavenumbers_cm-1": "35i 50 65 75 100 129 170 180 199 212 229 293 294 310 337 420 433 485 534 607 620", "structure_Å": "Ir1 0.00 0.00 2.68; F2 -1.82 0.39 1.48; F3 1.49 1.21 2.06; F4 -1.64 -1.31 3.19; F5 0.82 -1.96 2.12; F6 -0.73 1.61 3.38; F7 1.28 -0.40 4.01; Al(l) -2.37 -1.32 1.55; Ir(s) 1.96 1.90 0.01; Al(l) 0.18 -2.64 0.67"}}, "notes": ["IrF6* is taken as it lands from the gas, with no full bond from its Ir to the slab. A form with one may be much lower, and may be the one in which it lands on another face.", "The two faces' tops are bound in unlike ways, so their difference includes a change of path."], "doubts": ["Some of these results are doubtful; see the notes after them."], "notes_on_the_results": {"doubts": ["IrF6* moves an atom of the slab or the layer by 1.04 Å, so it doesn't simply lie on the face as that was cut.", "On PET-MAD 25 of 112 starts of IrF6* broke up, so it may split as it lands. Its state is only the lowest that stayed whole.", "The top moves an atom of the slab or the layer by 1.19 Å, so it doesn't simply lie on the face as that was cut."]}, "run_times": ["a search for a fragment's layers with the learned potential PET-MAD (96 atoms): 2,737 s on 16 vCPUs (AMD EPYC).", "anneals by molecular dynamics, and relaxations with a learned potential, and not DFT (76 atoms): 91 s on one shared H100.", "relaxations with a learned potential, and not DFT (76 atoms): 1 s on one shared H100.", "rev-vdW-DF2 relaxation of a slab in our DFT code, 4 runs (76 atoms): 86 to 267 s each on 16 vCPUs (AMD EPYC, Intel Xeon).", "rev-vdW-DF2 single point on a slab in our DFT code, with a search for lower electronic states, 3 runs (76 to 83 atoms): 43 to 784 s each on 16 vCPUs (AMD EPYC, Intel Xeon).", "a search for a fragment's poses with the learned potential PET-MAD (83 atoms): 1,547 s on 16 vCPUs (AMD EPYC).", "a search for a step's saddles with the learned potential PET-MAD (83 atoms): 1,046 s on 16 vCPUs (AMD EPYC).", "rev-vdW-DF2 search for a saddle and its ends in our DFT code, with the learned potential PET-MAD choosing the steps (83 atoms): 608 s on 16 vCPUs (Intel Xeon).", "r²SCAN+rVV10 single point on a slab in our DFT code, with a search for lower electronic states, 2 runs (76 to 83 atoms): 356 to 361 s each on 16 vCPUs (AMD EPYC, Intel Xeon).", "optB88-vdW single point on a slab in our DFT code, with a search for lower electronic states, 2 runs (76 to 83 atoms): 78 to 125 s each on 16 vCPUs (Intel Xeon).", "RPBE single point on a slab in our DFT code, with a search for lower electronic states, 2 runs (76 to 83 atoms): 67 to 79 s each on 16 vCPUs (AMD EPYC, Intel Xeon).", "rev-vdW-DF2 force constants of an adsorbate by finite differences in our DFT code, 2 runs (83 atoms): 418 to 423 s each on 16 vCPUs (AMD EPYC, Intel Xeon)."]}